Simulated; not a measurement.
{"formula": "Y2Pt4Zn5", "space_group": "Fmmm", "property": "Bader charges", "method": {"name": "r²SCAN, with Bader's analysis of the density", "program": "our DFT code", "known_error": "In our tests on over 100 crystals, our DFT code's and VASP's mean charges of an element differed by 0.01 e in the median, and by about 0.3 e at most, in perchlorates, where our DFT code's match a calculation with all the electrons."}, "notes": ["Sites are numbered by element in the order of the structure's list, and are given only where an element's atoms differ by 0.05 e or more.", "A Bader charge is not an oxidation state: in a salt it's usually smaller, and in an alloy it also counts how the atoms share the space.", "Our own script averages the atoms' charges, and gives any maximum of the density on a bond between two like atoms of a non-metal or metalloid to those atoms.", "Electrons between the atoms, as in an electride, count as an atom's unless the density has a maximum there.", "The values leave out spin–orbit coupling."], "values": {"mean_charges_e": {"Y": 1.83, "Pt": -1.21, "Zn": 0.23}, "charges_of_unlike_sites_e": {"Zn1": 0.32, "Zn2": 0.3, "Zn3": 0.12}, "mean_basin_volumes_Å3": {"Y": 15.9, "Pt": 23.3, "Zn": 14.4}}, "structure": {"cell": {"a": 5.22, "b": 9.23, "c": 16.355}, "sites": [["Y", "8i", 0, 0, 0.3489], ["Pt", "16m", 0, 0.1572, 0.1275], ["Zn", "4a", 0, 0, 0], ["Zn", "8e", 0.25, 0.25, 0], ["Zn", "8f", 0.25, 0.25, 0.25]], "relaxed_in": "r²SCAN", "starting_structure": "a calculated one from the Alexandria database"}, "ground_state": {"method": "r²SCAN", "program": "our DFT code", "energy_above_hull_meV_per_atom": 54, "magnetic_order": "none"}, "run_times": {"this_property": ["Our DFT code, r²SCAN single point with Bader charges (11 atoms, 480 k-points): 45 s on 4 vCPUs (AMD EPYC)."]}}